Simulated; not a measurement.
{"formula": "Ti2Rh9Zn", "space_group": "P4/mmm", "property": "orbital make-up of the electronic states", "method": {"name": "r²SCAN, with Löwdin's projections of the states", "program": "our DFT code", "known_error": "In our tests on 61 crystals, our DFT code and VASP agreed within 0.05 eV on a centre and 1 point on a share nine times in ten, but another choice of orbitals often changes a share by 10 to 60% of itself, and typically moves a centre by 0.1 eV, or by 0.3 for an early metal's d and 0.7 for a metal's p."}, "notes": ["Our DFT code projects the states on free atoms' orbitals, made orthogonal by Löwdin's method, and our own script averages over energy, so counts and shares are approximate.", "A shell's centre is the mean energy of the middle 80% of its filled states, over all its element's atoms, and its marks are the means around their 10% and 90% points. Its count includes its share of the bonds, so a formally empty shell has one too.", "In our tests against measurement (in arXiv:1505.05245 and arXiv:2007.11150), r²SCAN put the d states of Zn and Cd 1.6 to 3.2 eV too high.", "Energies are from the Fermi level, and states are counted down to −12 eV, or −17 for Ti 3d and Zn 3d. A shell may have gaps between its marks, so its centre is a mean and needn't be a level. Weight in a distant band can pull a mark far out, and the centre too.", "Densities of states are of both spins, and are converged to about 5%, except beside narrow peaks and in dips. Those at the Fermi level are averaged over about 0.1 eV, so beside a steep edge they take in its tail.", "The rest of the states lies in shells that aren't named, such as most elements' outer s, or in no orbital, as between the atoms. Most metals' empty p shells aren't projected on, so their neighbours' counts and shares take in part of that weight."], "structure": {"cell": {"a": 3.807, "c": 11.478}, "sites": [["Ti", "2g", 0, 0, 0.3293], ["Rh", "1c", 0.5, 0.5, 0], ["Rh", "2e", 0, 0.5, 0.5], ["Rh", "2h", 0.5, 0.5, 0.3348], ["Rh", "4i", 0, 0.5, 0.1678], ["Zn", "1a", 0, 0, 0]], "relaxed_in": "r²SCAN", "starting_structure": "a calculated one from the Alexandria database"}, "values": {"filled_shells": {"Ti 3d": {"electrons_per_atom": 2.7, "centre_eV": -2.45, "lower_mark_eV": -4.9, "upper_mark_eV": -0.5}, "Rh 4d": {"electrons_per_atom": 8.3, "centre_eV": -2.78, "lower_mark_eV": -4.9, "upper_mark_eV": -0.7}, "Zn 3d": {"electrons_per_atom": 10.0, "centre_eV": -7.06, "lower_mark_eV": -7.2, "upper_mark_eV": -6.2}}, "states_at_the_fermi_level_per_eV_per_atom": 0.96, "mean_states_per_eV_per_atom_in_ranges_from_the_fermi_level": {"−1.5 to 0 eV": 1.29, "−0.3 to 0 eV": 0.93, "0 to 0.3 eV": 0.76, "0 to 1.5 eV": 0.61}, "shares_at_the_fermi_level_percent": {"Rh 4d": 71, "Ti 3d": 13, "the rest": 16}, "states_at_the_fermi_level_per_eV_per_atom_of_its_element": {"Ti 3d": 0.74, "Rh 4d": 0.9, "Zn 3d": 0.032}}, "ground_state": {"method": "r²SCAN", "program": "our DFT code", "energy_above_hull_meV_per_atom": 29, "magnetic_order": "none"}, "notes_on_the_results": {"notes": ["Within 1.5 eV of the Fermi level the density of states, per eV and atom and averaged over about 0.1 eV, is highest (1.80) at −1.05 eV. Within 1.5 eV of the Fermi level it is lowest (0.16) at +1.45 eV."]}, "run_times": {"this_property": ["Our DFT code, r²SCAN single point with density of states (12 atoms, 243 k-points, 1,734-point k-mesh for the density of states): 24 s on 16 vCPUs (Intel Xeon)."]}}